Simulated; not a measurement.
{"formula": "C9H8O4S", "space_group": "P-1", "property": "point defect", "of": {"defect": "Cl on O's site", "site": ["O", "2i", 0.2356, 0.6136, 0.8922]}, "method": {"name": "r²SCAN+rVV10 supercell at one k-point, searched from several starting structures in PBEsol, corrected for its size, and set against HSE06's band edges", "program": "VASP 6.6.1, with our DFT code for the band edges and the permittivity, and pydefect 0.10.1 for the correction"}, "notes": ["Only the nearest neighbours are listed, so longer bonds may be left out.", "The remaining notes are on the crystal's structure and ground state.", "In a crystal of molecules, the gap in r²SCAN+rVV10 was typically 35 to 45% narrower than by G₀W₀ in our tests."], "caution": "Some of these results are doubtful; see the notes after them.", "structure": {"cell": {"a": 4.93, "b": 9.193, "c": 10.487, "alpha": 69.69, "beta": 80.23, "gamma": 78.25}, "sites": [["C", "2i", 0.0872, 0.4215, 0.276], ["C", "2i", 0.0892, 0.2974, 0.7901], ["C", "2i", 0.0874, 0.7147, 0.2957], ["C", "2i", 0.0865, 0.4475, 0.8001], ["C", "2i", 0.2469, 0.9794, 0.8264], ["C", "2i", 0.2593, 0.4361, 0.3607], ["C", "2i", 0.2587, 0.584, 0.369], ["C", "2i", 0.2612, 0.4692, 0.8898], ["C", "2i", 0.3555, 0.9956, 0.6797], ["H", "2i", 0.0314, 0.9586, 0.8485], ["H", "2i", 0.0823, 0.3081, 0.2672], ["H", "2i", 0.102, 0.8265, 0.3043], ["H", "2i", 0.3718, 0.8754, 0.8904], ["H", "2i", 0.3023, 0.9407, 0.5266], ["H", "2i", 0.3931, 0.3339, 0.4188], ["H", "2i", 0.3944, 0.6006, 0.4322], ["H", "2i", 0.3697, 0.6166, 0.9539], ["O", "2i", 0.2136, 0.933, 0.6228], ["O", "2i", 0.2356, 0.6136, 0.8922], ["O", "2i", 0.4204, 0.3594, 0.9597], ["O", "2i", 0.4394, 0.9419, 0.3789], ["S", "2i", 0.307, 0.1321, 0.884]], "relaxed_in": "r²SCAN+rVV10", "starting_structure": "a measured one from the Crystallography Open Database"}, "values": {"stable_charges": null, "transition_levels": null, "formation_energy_with_fermi_level_at_valence_band_top_eV": null, "formation_energy_with_fermi_level_in_mid_gap_eV": null}, "ground_state": {"method": "r²SCAN+rVV10", "program": "our DFT code", "energy_above_hull_meV_per_atom": 179, "magnetic_order": "none"}, "notes_on_the_results": {"notes": ["Charges from +1 to −1 were calculated, in a supercell of 88 atoms whose images lie 9.5 Å apart. There, at one mean-value k-point, away from Γ, VASP relaxed eleven defect structures with PBEsol, and then, with r²SCAN+rVV10, the best at each charge that the defect held. A relaxation stops, often at its first step in the second functional, once it is predicted to gain under 4 meV more in the first or 8 meV in the second, and that gain is counted. One that runs out of steps may have up to 50 meV left. The size correction (after Kumagai and Oba) uses a static permittivity of 2.8 to 4.5 by axis. Of two sites it is on the one that is lowest at a charge of +1, by 0.24 eV in PBEsol. Its other charges were started only there, and on another site its levels may differ. Of the four sites that O has, only three were calculated.", "The band edges are HSE06's, by our DFT code, 3.3 eV apart. Aligned by the mean electrostatic potential, HSE06's valence-band top lies 0.36 eV below r²SCAN+rVV10's, and its conduction-band bottom 0.39 eV above r²SCAN+rVV10's, whose gap is 2.59 eV with the supercell's settings. Unless it is said below, a deep level stays put while those edges move, so its depth changes by that edge's shift.", "The defect's levels aren't settled, since at a charge of −1 the whole cell rearranged. Started from the same rearrangement, the perfect supercell gains nothing that matters in PBEsol, so the rearrangement is the defect's own, and reaches too far for this cell.", "The study goes on without counting those runs of the defect, so none of the numbers below is settled. That leaves no calculated state at a charge of −1, though one there may be stable. It may lie far lower, so any formation energy below may be far too high, and any charge beyond those that were calculated is a guess. As the Fermi level rises through the gap, the defect's charge goes from +1 to 0. (+1/0) lies 1.77 eV above the valence-band top and 1.56 eV below the conduction-band bottom. A missing state could only deepen the donor level.", "At a charge of +1, it has 1 C at 1.77 Å and 1 H at 1.93 Å, where O had 1 H at 1.01 Å and 1 C at 1.32 Å, and lies 0.5 Å off the site. At a charge of 0, with one unpaired electron and 60% of the atoms' spin on four C and one O, it has 1 C at 1.79 Å and 1 H at 1.91 Å, where O had 1 H at 1.01 Å and 1 C at 1.32 Å, and lies 0.5 Å off the site.", "Formation energy, not settled: 2.87 eV with the Fermi level in mid-gap (1.20 eV at the valence-band top and 2.98 eV at the conduction-band bottom), with chemical potentials, counted from the elements at 0 K, of −1.26 eV for Cl and −2.08 eV for O, in equilibrium with elemental C, solid H₂O from the Materials Project, solid CO₂ from the Materials Project and solid (H₃O)Cl·3H₂O (structure by analogy). By these energies the crystal can't form from H₂ and O₂ at 1000 K and 1 bar (−0.71 eV for H and −1.10 eV for O), so, of the growths that its competing phases allow, the one that needs the least of those gases is taken, whether or not it is the best. These energies put the crystal 179 meV per atom above its competing phases of other formulas, so it is taken as level with them, which narrows the chemical potentials' range or fixes them.", "At a charge of 0 the defect can capture a hole from the valence-band top, which frees 1.77 eV. Its luminescence isn't settled, since its levels aren't, so these numbers are only for information. The atoms then move, by 2.4 amu^½ Å in mass-weighted distance, and give 0.27 eV to phonons, so the emission peaks at 1.50 eV. Of that relaxation, 0.12 eV is the correction for the cell's size, mostly for the ions' polarisation beyond it. The motion and its forces are only those within the cell. By the forces that set off that motion, the phonons' mean energy is 146 meV, and so the Huang–Rhys factor is 1.8. That makes the band 0.47 eV wide at half its height in the cold, and 0.47 eV at 300 K. The two states' parabolas cross 2.1 eV up, which is the classical barrier to capture without light. Any error in HSE06's gap passes into these energies.", "At a charge of 0 and −1 at least one starting structure didn't settle, or rearranged the whole cell, and is left out. It didn't settle on every site, so a lower one may have been missed. At a charge of −1 the extra electrons spread widely from each of the search's usual starting structures that settled in PBEsol, whose conduction band lies too low. So three distorted starting structures were relaxed again at a k-point where that band lies 0.13 eV higher. None gave a settled structure with those electrons localised in the gap. A DX centre isn't ruled out.", "These further numbers aren't settled. A state at a charge of −1 isn't counted, since the whole cell rearranged. If it is counted, then by r²SCAN+rVV10's own states, at +1, 0 and −1, the uncounted state at a charge of −1 misses being stable by 0.54 eV. A carrier in a wide orbital is counted from its band edge there, and moves with it from r²SCAN to HSE06. The energy of so spread an electron depends on the cell. At its one k-point, the perfect crystal's lowest empty level lies 0.05 eV above the conduction-band bottom.", "The remaining notes are on the crystal's structure and ground state.", "Its volume ends 7% smaller than in the measured structure from which it began. The calculation leaves out thermal and zero-point expansion."], "on_the_method": {"known_error": "Twenty donors' levels were 0.15 eV from measured ones on average, but the seven deeper than 0.1 eV were 0.4 off and the worst 1.4; formation energies were 0.5 eV off for Schottky and Frenkel pairs, nearly all in halides, and a like calculation of neutral oxygen vacancies was 0.8 eV off."}}, "run_times": {"this_property": ["Our DFT code, r²SCAN single point, 2 runs (44 atoms): 6 s (24 k-points) and 16 s (96 k-points) on 16 vCPUs (AMD EPYC).", "Our DFT code, r²SCAN single point with band energies, 4 runs (44 atoms): from 10 s (54 k-points, bands at 4 k-points) to 16 s (24 k-points, bands at 46 k-points) on 16 vCPUs, summing to 53 s.", "Our DFT code, HSE06 single point with band energies (44 atoms, 30 k-points, bands at 2 k-points): 2.8 min on 32 vCPUs (Intel Xeon).", "Our DFT code, r²SCAN DFPT Γ-point phonons, permittivity and Born charges with their ground state (44 atoms, 36 k-points, further k-points of its own for the field's response): 2.4 min on 16 vCPUs (Intel Xeon).", "pydefect, finite-size charge corrections, 12 runs: 2 to 4 s each on 4 vCPUs, summing to 30 s.", "Its runs, timed or not, include those on the perfect crystal, and any on an element, but not those behind its hull of competing phases."]}}